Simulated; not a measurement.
{"title": "On α-AlF₃(01-12) with one added AlF₃ unit, SiCl₄ hands one Cl to one Al atom, and leaves with one of the surface's halogen atoms", "sort": "barrier of a ligand exchange", "process": "A model of a step in thermal atomic layer etching. Materials and reagents are varied systematically, so this pair needn't be a known or workable etch.", "equation": "F* + SiCl₄ → Cl* + SiFCl₃", "notation": "A star marks what is bound to the surface. Each gas is the one written molecule, though some would condense or form dimers, as those of Al and Ga do strongly.", "surface": "α-AlF₃(01-12) with one added AlF₃ unit. The reacting atom is the added Al. It starts with 5 F as neighbours, of which 1 F is terminal. Only paths that hand the ligand to that atom were searched.", "series": [{"series": "On fluorides and fluorinated surfaces, SiCl₄ hands one Cl to a metal atom, and leaves with one of the surface's halogen atoms", "what_changes": "the surface", "here": "α-AlF₃(01-12) with one added AlF₃ unit"}, {"series": "On surfaces of AlF₃, SiCl₄ hands one Cl to a metal atom, and leaves with one of the surface's halogen atoms", "what_changes": "the face or the site", "here": "α-AlF₃(01-12) with one added AlF₃ unit"}, {"series": "On α-AlF₃(01-12) with one added AlF₃ unit, a reagent hands one Cl to one Al atom, and leaves with one of the surface's halogen atoms", "what_changes": "the reagent", "here": "SiCl₄"}, {"series": "On α-AlF₃(01-12) with one added AlF₃ unit, MCl₄ hands one Cl to one Al atom, and leaves with one of the surface's halogen atoms", "what_changes": "the central atom M", "here": "Si"}, {"series": "On α-AlF₃(01-12) with one added AlF₃ unit, a compound of Si hands one Cl to one Al atom, and leaves with one of the surface's halogen atoms", "what_changes": "the ligands that stay", "here": "SiCl₄"}, {"series": "On α-AlF₃(01-12) with one added AlF₃ unit, SiCl₄ hands one Cl after another to one Al atom", "what_changes": "the number that the atom has already", "here": 0}, {"series": "On α-AlF₃(01-12) with one added AlF₃ unit, SiL₄ hands one L to one Al atom, and leaves with one of the surface's halogen atoms", "what_changes": "the ligand L", "here": "Cl"}], "method": {"slab": "The slab was cut from the crystal, at r²SCAN+rVV10's lattice, as a stoichiometric and nonpolar one whose ending the learned potential PET-MAD chose. Both its sides were relaxed in r²SCAN+rVV10 before its lowest atoms were held. One formula unit was then put on top, in the lowest place that the potential found, as a model of a rough surface. For this record DFT relaxed all but the 56 held atoms of the slab's 196 (Al₄₉F₁₄₇), in a periodic cell of 13.87 by 13.87 Å at 88° (1.92 nm²) that is 27.5 Å high.", "dft": "Plane-wave PAW DFT, with a cutoff of 570 eV (around which the plane waves fade out), the Γ point alone, Gaussian smearing of 0.02 eV and a dipole correction. Each gas is one molecule in a box, at the same cutoff. Structures were converged on r²SCAN+rVV10's own forces, to 0.03 eV/Å unless a doubt says otherwise, by our optimiser, in which a learned potential only chooses the next point. Each energy is then a single point with a search for lower electronic states, magnetic ones included. The values in HSE06-D3(BJ), rev-vdW-DF2, RPBE and ωB97M-V are such single points on r²SCAN+rVV10's structures, and not those methods' own minima or saddles. RPBE has no dispersion term, so can put a state that dispersion binds, as it does a large adsorbed molecule, far too high.", "search": "Paths were searched with the potential PET-MAD (PET-MAD-S 1.6, learned from r²SCAN without spin), with D3(BJ) added. From 60 choices of reacting atoms it relaxed 250 poses with the bonds half made, tried to climb from 42 of them to saddles, and drove the bonds from 20 other starts, and found 41 paths, repeats included. The choices were of these sorts: Si goes to a terminal F of the same Al atom; Si goes to a bridging F of the same Al atom; Si goes to a bridging F that isn't bonded to that Al atom. 6 of the lowest paths were then tried in DFT. The record gives one that runs downhill from the gas if there is one, and otherwise the lowest, preferring those without side reactions. Each saddle has a negative curvature in DFT, and was followed down on both sides. A lower path, or another reaction altogether, may exist. Any barrier between the gas and the path's start wasn't searched for in DFT. Where a path's products lie above its saddle, it was ranked mostly by their energy in the potential. The chosen path began with the reagent's centre already on the anion, so DFT also sought the way there, by drawing that bond apart. The given path starts with the steps that it found. The potential also searched for deeper bound states, from about 30 starts in which the ligand had already passed. In r²SCAN+rVV10, none had a rise to the products over 0.1 eV above the path's largest.", "zero_point_terms": "They are harmonic, from the vibrations of 17 atoms at and around the reacting bonds, with all the others held.", "warnings": "The optimiser's points go through the program's interface for dynamics, which can warn of a trajectory's energy whenever the search jumps to an unrelated structure. A real change of electronic state at a given structure shows against its single point, and is then listed as a doubt."}, "known_errors": ["This sort missed our check against the temperatures at which chlorosilanes begin to exchange Cl for F on fluoride powders, which tests only an order. Over 14 cases, the path's highest point over the free reagent in r²SCAN+rVV10 put 16 of 22 like pairs (73%) in the measured order, where the mark was 75% and chance gives 50%. No other reagent or sort of surface was tested. Si(CH₃)₄, which doesn't react, lay above SiCl₄ on 5 of the 5 fluorides that have both values, where the mark was 5 of 6. No single step's measured barrier was found.", "A search with twice the effort and another seed led DFT to a highest saddle or a product over 0.1 eV lower in 8 of 28 repeated cases (by up to 1.19 eV), and to another sort of outcome in 3. On bare oxides alone, it found a lower one in 4 of 7. A finer k-mesh changed 14 cases' energies by 0.003 eV on average (0.4% of their mean size), and by at most 0.01.", "Molecules and crystals passed our check of the changes between like cases, against measured or tabulated enthalpies, which include the vibrations that these energies lack. r²SCAN+rVV10's mean errors, with their shares of the enthalpies' mean size, were 0.17 eV (5%) for 19 sublimations of halides, 0.10 eV (9%) for 13 gaseous dimers and adducts, 0.31 eV (33%) for 9 gas reactions that each exchange two to four F for Cl (half of it from InF₃ alone) and 0.33 eV (35%) for 4 reactions that form gaseous acetylacetonates. In the first two groups its values mostly lie above the enthalpies. On r²SCAN+rVV10's structures the four shares were 4, 8, 50 and 52% in HSE06-D3(BJ); 11, 10, 39 and 46% in rev-vdW-DF2; 43, 42, 41 and 53% in RPBE; 4, 5, 35 and 24% in ωB97M-V.", "Energies are electronic ones, extrapolated to no smearing, with no zero-point, thermal or entropy terms and no spin–orbit coupling. They hold for this slab and coverage, and the slab's size wasn't varied for this case."], "doubts": ["Some of these results are doubtful; see the notes after them."], "reacting_bonds": {"site_and_mechanism": "Si goes to a bridging F of the same Al atom", "bonds_to_form": ["Cl199–Al193", "Si197–F183"], "bonds_to_break": ["Si197–Cl199"], "bonds_free_to_break_or_stay": ["F183–Al45", "F183–Al193"]}, "outcome": "Two saddles were found on the path. The step's largest rise is from the adsorbed complex to the products apart.", "values": [{"quantity": "barrier", "definition": "The energy of saddle 2 less that of the adsorbed complex. It's the path's largest rise from a minimum to a later saddle. The path itself starts 0.51 eV above the latter, and no barrier between those two was calculated.", "eV": {"r²SCAN+rVV10": 1.25, "HSE06-D3(BJ)": 1.29, "rev-vdW-DF2": 1.2, "RPBE": 1.33, "ωB97M-V": 1.19}, "agreement": "The slab's 4 methods with dispersion span 0.10 eV, or 8% of r²SCAN+rVV10's value.", "zero_point_term_to_add_eV": {"r²SCAN+rVV10": -0.02}}, {"quantity": "saddle's energy from the gas", "definition": "The energy of saddle 2 less that of the reactants apart. It's negative where the saddle lies below the gas's level.", "eV": {"r²SCAN+rVV10": 0.54, "HSE06-D3(BJ)": 0.62, "rev-vdW-DF2": 0.67, "RPBE": 1.78, "ωB97M-V": 0.49}, "agreement": "The slab's 4 methods with dispersion agree on the sign, and span 0.18 eV, or 33% of r²SCAN+rVV10's value. RPBE, without dispersion, has the same sign as r²SCAN+rVV10.", "zero_point_term_to_add_eV": {"r²SCAN+rVV10": 0.0}}, {"quantity": "reverse barrier", "definition": "The energy of saddle 2 less that of the path's end. It's the largest such rise on the way back from the path's end.", "eV": {"r²SCAN+rVV10": 0.97, "HSE06-D3(BJ)": 1.04, "rev-vdW-DF2": 1.01, "RPBE": 1.44, "ωB97M-V": 0.95}, "agreement": "The slab's 4 methods with dispersion span 0.09 eV, or 9% of r²SCAN+rVV10's value.", "zero_point_term_to_add_eV": {"r²SCAN+rVV10": 0.01}}, {"quantity": "largest rise", "definition": "Each method's own largest rise from one state to a later one, between the reactants and the products, among the states that it calculated. In r²SCAN+rVV10 it's from the adsorbed complex to the products apart.", "eV": {"r²SCAN+rVV10": 1.43, "HSE06-D3(BJ)": 1.36, "rev-vdW-DF2": 1.2, "RPBE": 1.78, "ωB97M-V": 1.38}, "agreement": "The slab's 4 methods with dispersion span 0.23 eV, or 16% of r²SCAN+rVV10's value.", "zero_point_term_to_add_eV": {"r²SCAN+rVV10": -0.05}}, {"quantity": "adsorption energy", "definition": "The energy of the adsorbed complex less that of the reactants apart. It's negative where the gas binds, before it reacts. Only places near the reacting sites were searched.", "eV": {"r²SCAN+rVV10": -0.71, "HSE06-D3(BJ)": -0.67, "rev-vdW-DF2": -0.53, "RPBE": 0.46, "ωB97M-V": -0.7}, "agreement": "The slab's 4 methods with dispersion agree on the sign, and span 0.18 eV, or 25% of r²SCAN+rVV10's value. RPBE, without dispersion, has the opposite sign to r²SCAN+rVV10.", "zero_point_term_to_add_eV": {"r²SCAN+rVV10": 0.03}}, {"quantity": "reaction energy", "definition": "The energy of the products apart less that of the reactants apart. It's negative where the step releases energy. The surface after was relaxed from this path's end, and may not be in its lowest form.", "eV": {"r²SCAN+rVV10": 0.72, "HSE06-D3(BJ)": 0.69, "rev-vdW-DF2": 0.6, "RPBE": 0.37, "ωB97M-V": 0.68}, "agreement": "The slab's 4 methods with dispersion agree on the sign, and span 0.12 eV, or 17% of r²SCAN+rVV10's value. RPBE, without dispersion, has the same sign as r²SCAN+rVV10.", "zero_point_term_to_add_eV": {"r²SCAN+rVV10": -0.03}}, {"quantity": "reaction energy before anything leaves", "definition": "The energy of the path's end less that of the reactants apart.", "eV": {"r²SCAN+rVV10": -0.43, "HSE06-D3(BJ)": -0.43, "rev-vdW-DF2": -0.34, "RPBE": 0.35, "ωB97M-V": -0.45}, "agreement": "The slab's 4 methods with dispersion agree on the sign, and span 0.11 eV, or 26% of r²SCAN+rVV10's value. RPBE, without dispersion, has the opposite sign to r²SCAN+rVV10.", "zero_point_term_to_add_eV": {"r²SCAN+rVV10": 0.0}}, {"quantity": "desorption energy of what leaves", "definition": "The energy of the products apart less that of the path's end. It includes the surface's relaxation afterwards, and no barrier to it was searched for.", "eV": {"r²SCAN+rVV10": 1.15, "HSE06-D3(BJ)": 1.11, "rev-vdW-DF2": 0.93, "RPBE": 0.03, "ωB97M-V": 1.13}, "agreement": "The slab's 4 methods with dispersion agree on the sign, and span 0.22 eV, or 19% of r²SCAN+rVV10's value.", "zero_point_term_to_add_eV": {"r²SCAN+rVV10": -0.03}}, {"quantity": "reaction energy once the surface has settled", "definition": "The same equation's energy, with the surface after in the lowest form that a separate search found for the ligand on that atom. It was relaxed by DFT, at a cutoff of 570 eV throughout, and no path to it was calculated. This record's doubts don't cover that form.", "eV": {"r²SCAN+rVV10": -0.23, "rev-vdW-DF2": -0.16, "RPBE": -0.16, "HSE06-D3(BJ)": -0.21, "ωB97M-V": -0.24}, "agreement": "The slab's 4 methods with dispersion agree on the sign, and span 0.08 eV, or 35% of r²SCAN+rVV10's value. RPBE, without dispersion, has the same sign as r²SCAN+rVV10."}], "rate_constants": {"about": "log₁₀ of rates in s⁻¹ over one saddle at one site, by harmonic transition-state theory. Each takes its method's energies, and r²SCAN+rVV10's quantum vibrations of the atoms that the zero-point terms cover, with those under 50 cm⁻¹ raised to that. The spread is that of the methods with dispersion. It isn't the whole error, since tunnelling, other paths, anharmonic motion and the other atoms' entropy are left out. None is given where a barrier is too low for the theory, or from a molecule that the method binds by under 3kT. They haven't been checked against measurements, and aren't rates of growth or etching.", "tables": [{"of": "From the gas over saddle 2. It's for a free site and an ideal gas at 1 Torr, and holds while adsorbed molecules mostly desorb again. None is given where they would mostly fill the site. The products lie above this saddle, so the whole step can be far slower.", "rates": [{"celsius": 150, "log10_per_second": {"r²SCAN+rVV10": -5.8, "HSE06-D3(BJ)": -6.7, "rev-vdW-DF2": -7.3, "RPBE": -20.5, "ωB97M-V": -5.2}, "spread_in_decades": 2.1}, {"celsius": 250, "log10_per_second": {"r²SCAN+rVV10": -4.3, "HSE06-D3(BJ)": -5.1, "rev-vdW-DF2": -5.6, "RPBE": -16.3, "ωB97M-V": -3.9}, "spread_in_decades": 1.7}, {"celsius": 350, "log10_per_second": {"r²SCAN+rVV10": -3.4, "HSE06-D3(BJ)": -4.0, "rev-vdW-DF2": -4.4, "RPBE": -13.4, "ωB97M-V": -3.0}, "spread_in_decades": 1.4}]}, {"of": "From the adsorbed complex over saddle 2. The molecule can desorb instead, so this doesn't rank gases by how readily they react. The products lie above this saddle, so the whole step can be far slower.", "rates": [{"celsius": 150, "log10_per_second": {"r²SCAN+rVV10": -1.9, "HSE06-D3(BJ)": -2.4, "rev-vdW-DF2": -1.3, "RPBE": null, "ωB97M-V": -1.2}, "spread_in_decades": 1.2}, {"celsius": 250, "log10_per_second": {"r²SCAN+rVV10": 0.9, "HSE06-D3(BJ)": 0.5, "rev-vdW-DF2": 1.4, "RPBE": null, "ωB97M-V": 1.5}, "spread_in_decades": 1.0}, {"celsius": 350, "log10_per_second": {"r²SCAN+rVV10": 2.8, "HSE06-D3(BJ)": 2.5, "rev-vdW-DF2": 3.3, "RPBE": null, "ωB97M-V": 3.3}, "spread_in_decades": 0.8}]}, {"of": "Backwards from the path's end over saddle 2. The molecule can desorb instead, so this doesn't rank gases by how readily they react.", "rates": [{"celsius": 150, "log10_per_second": {"r²SCAN+rVV10": -0.1, "HSE06-D3(BJ)": -0.9, "rev-vdW-DF2": -0.5, "RPBE": null, "ωB97M-V": 0.2}, "spread_in_decades": 1.1}, {"celsius": 250, "log10_per_second": {"r²SCAN+rVV10": 2.1, "HSE06-D3(BJ)": 1.4, "rev-vdW-DF2": 1.8, "RPBE": null, "ωB97M-V": 2.4}, "spread_in_decades": 1.0}, {"celsius": 350, "log10_per_second": {"r²SCAN+rVV10": 3.6, "HSE06-D3(BJ)": 3.0, "rev-vdW-DF2": 3.4, "RPBE": null, "ωB97M-V": 3.8}, "spread_in_decades": 0.8}]}]}, "notes": ["Where two minima follow each other on the path, the saddle between them wasn't located. They can differ in conformation or in bonding."], "states": {"about": "All of these are r²SCAN+rVV10's, unless a key names another method. An atom's number is its place in the cell, and a bonded neighbour is any atom within about 1.3 times the sum of the covalent radii, which at a saddle can be a mere contact. Energies count from the surface before the step, with any arriving gas far away. An imaginary wavenumber is from DFT's curvature along a direction that the optimiser's model gave, so its size is a lower limit. A slab's gap and edges are those of the whole thin slab at its k-points, surface states and underside included, so they aren't the material's own. Where a molecule has no bound empty level, its LUMO is a state of its box. The dipole is the whole cell's, and is positive where its positive end is on top. A bond is called parted once it's over a fifth longer than at first, so its atoms can still be bonded neighbours.", "in_order": [{"state": "the surface before the step", "is": "a minimum", "lengths_Å": {"F183–Al45": 1.8, "F183–Al193": 1.85}, "bonded_neighbours_Å": {"Al45": "F170 1.75, F174 1.78, F169 1.80, F183 1.80, F175 1.82, F100 1.83", "F183": "Al45 1.80, Al193 1.85", "Al193": "F195 1.63, F181 1.83, F196 1.84, F194 1.84, F183 1.85"}, "bader_charges_e": {"Al45": 2.66, "F183": -0.88, "Al193": 2.64}, "gap_eV": {"r²SCAN+rVV10": 6.67, "HSE06-D3(BJ)": 8.11}, "band_edges_from_the_vacuum_eV": {"r²SCAN+rVV10": {"highest_filled": -9.94, "lowest_empty": -3.27}, "HSE06-D3(BJ)": {"highest_filled": -11.13, "lowest_empty": -3.02}}, "dipole_e_Å": 0.18}, {"state": "the arriving gas", "is": "a molecule of SiCl₄", "lengths_Å": {"Si197–Cl199": 2.02}, "bonded_neighbours_Å": {"Si197": "Cl201 2.02, Cl198 2.02, Cl199 2.02, Cl200 2.02", "Cl199": "Si197 2.02"}, "bader_charges_e": {"Si197": 3.03, "Cl199": -0.76}, "homo_lumo_gap_eV": {"r²SCAN+rVV10": 7.08, "HSE06-D3(BJ)": 7.89}}, {"state": "the adsorbed complex", "is": "a minimum off the path, the lowest that was found with the gas whole, which may lie at another site", "energy_eV": -0.71, "lengths_Å": {"Si197–Cl199": 2.01, "Cl200–Al17": 2.57, "Cl200–F178": 2.91}, "bonded_neighbours_Å": {"Al17": "F106 1.76, F105 1.77, F138 1.78, F107 1.78, F152 1.80, Cl200 2.57", "F178": "Al18 1.67", "Si197": "Cl198 2.00, Cl199 2.01, Cl201 2.01, Cl200 2.09", "Cl199": "Si197 2.01", "Cl200": "Si197 2.09, Al17 2.57"}, "bader_charges_e": {"Al17": 2.65, "F178": -0.87, "Si197": 3.02, "Cl199": -0.73, "Cl200": -0.76, "sum over the atoms from the gas": 0.07}, "gap_eV": {"r²SCAN+rVV10": 6.2, "HSE06-D3(BJ)": 7.12}, "dipole_e_Å": 0.73, "other_bonds_since_the_reactants": "Al17–Cl200 formed"}, {"state": "the path's start", "is": "a minimum", "energy_eV": -0.2, "lengths_Å": {"Cl199–Al193": 4.56, "Si197–F183": 2.97, "Si197–Cl199": 2.0, "F183–Al45": 1.67, "F183–Al193": 4.82}, "other_bonds_since_the_reactants": "Al44–Cl200 formed, and Al47–F194 parted"}, {"state": "saddle 1", "is": "a saddle", "energy_eV": 0.13, "lengths_Å": {"Cl199–Al193": 3.66, "Si197–F183": 2.1, "Si197–Cl199": 2.02, "F183–Al45": 1.73, "F183–Al193": 3.86}, "angles_deg": {"Si197–Cl199–Al193": 119, "F183–Al193–Cl199": 44, "Cl199–Si197–F183": 86, "Al45–F183–Si197": 156, "Al193–F183–Si197": 110}, "imaginary_wavenumber_per_cm": 56, "bonded_neighbours_Å": {"Al45": "F183 1.73, F174 1.78, F175 1.81, F100 1.82, F170 1.83, F169 1.84", "F183": "Al45 1.73, Si197 2.10", "Al193": "F195 1.63, F194 1.65, F196 1.76, F181 1.77", "Si197": "Cl199 2.02, Cl201 2.05, Cl198 2.07, Cl200 2.17, F183 2.10", "Cl199": "Si197 2.02"}, "bader_charges_e": {"Al45": 2.66, "F183": -0.88, "Al193": 2.62, "Si197": 3.01, "Cl199": -0.73}, "gap_eV": {"r²SCAN+rVV10": 5.24, "HSE06-D3(BJ)": 6.15}, "dipole_e_Å": 0.26, "other_bonds_since_the_reactants": "Al44–Cl200 formed, and Al47–F194 parted"}, {"state": "intermediate 1", "is": "a minimum", "energy_eV": -0.09, "lengths_Å": {"Cl199–Al193": 4.26, "Si197–F183": 1.73, "Si197–Cl199": 2.01, "F183–Al45": 1.82, "F183–Al193": 4.05}, "other_bonds_since_the_reactants": "Al16–Cl198 and Al44–Cl200 formed, and Al47–F194 parted"}, {"state": "intermediate 2", "is": "a minimum", "energy_eV": 0.37, "lengths_Å": {"Cl199–Al193": 2.34, "Si197–F183": 1.71, "Si197–Cl199": 2.28, "F183–Al45": 1.88, "F183–Al193": 3.82}, "other_bonds_since_the_reactants": "Al44–Cl200 formed"}, {"state": "saddle 2", "is": "a saddle", "energy_eV": 0.54, "lengths_Å": {"Cl199–Al193": 2.16, "Si197–F183": 1.66, "Si197–Cl199": 2.88, "F183–Al45": 1.98, "F183–Al193": 3.87}, "angles_deg": {"Si197–Cl199–Al193": 112, "F183–Al193–Cl199": 44, "Cl199–Si197–F183": 69, "Al45–F183–Si197": 161, "Al193–F183–Si197": 90}, "imaginary_wavenumber_per_cm": 114, "bonded_neighbours_Å": {"Al45": "F174 1.74, F170 1.75, F169 1.76, F100 1.78, F175 1.79, F183 1.98", "F183": "Si197 1.66, Al45 1.98", "Al193": "F195 1.64, F181 1.76, F196 1.87, F194 2.22, Cl199 2.16", "Si197": "F183 1.66, Cl201 1.99, Cl198 1.99, Cl200 2.08", "Cl199": "Al193 2.16"}, "bader_charges_e": {"Al45": 2.66, "F183": -0.91, "Al193": 2.6, "Si197": 3.1, "Cl199": -0.78}, "gap_eV": {"r²SCAN+rVV10": 5.58, "HSE06-D3(BJ)": 6.51}, "dipole_e_Å": 0.65, "other_bonds_since_the_reactants": "Al44–Cl200 formed, and Al193–F194 parted"}, {"state": "the path's end", "is": "a minimum", "energy_eV": -0.43, "lengths_Å": {"Cl199–Al193": 2.07, "Si197–F183": 1.66, "Si197–Cl199": 4.27, "F183–Al45": 1.94, "F183–Al193": 4.78}, "bonded_neighbours_Å": {"Al45": "F170 1.73, F169 1.78, F174 1.78, F100 1.82, F175 1.82, F183 1.94", "F183": "Si197 1.66, Al45 1.94", "Al193": "F195 1.64, F196 1.76, F181 1.77, Cl199 2.07", "Si197": "F183 1.66, Cl198 1.98, Cl200 1.99, Cl201 2.00", "Cl199": "Al193 2.07"}, "bader_charges_e": {"Al45": 2.67, "F183": -0.9, "Al193": 2.59, "Si197": 3.12, "Cl199": -0.82}, "gap_eV": {"r²SCAN+rVV10": 5.97, "HSE06-D3(BJ)": 6.89}, "dipole_e_Å": 0.85, "other_bonds_since_the_reactants": "Al193–F194 parted"}, {"state": "the surface after the step", "is": "a minimum", "lengths_Å": {"Cl199–Al193": 2.06}, "bonded_neighbours_Å": {"Al45": "F170 1.71, F169 1.72, F174 1.76, F175 1.80, F100 1.80", "Al193": "F195 1.64, F196 1.76, F181 1.77, Cl199 2.06", "Cl199": "Al193 2.06"}, "bader_charges_e": {"Al45": 2.66, "Al193": 2.58, "Cl199": -0.81}, "gap_eV": {"r²SCAN+rVV10": 5.5, "HSE06-D3(BJ)": 6.39}, "band_edges_from_the_vacuum_eV": {"r²SCAN+rVV10": {"highest_filled": -8.95, "lowest_empty": -3.46}, "HSE06-D3(BJ)": {"highest_filled": -9.64, "lowest_empty": -3.25}}, "dipole_e_Å": 0.13, "other_bonds_since_the_reactants": "Al193–F194 parted"}, {"state": "the leaving gas", "is": "a molecule of SiCl₃F", "lengths_Å": {"Si197–F183": 1.57}, "bonded_neighbours_Å": {"F183": "Si197 1.57", "Si197": "F183 1.57, Cl200 2.01, Cl198 2.01, Cl201 2.01"}, "bader_charges_e": {"F183": -0.86, "Si197": 3.14}, "homo_lumo_gap_eV": {"r²SCAN+rVV10": 7.46, "HSE06-D3(BJ)": 8.18}}]}, "structures": {"about": "Positions in Å of the reacting groups and the atoms that hold them, with the vacuum along +z. The minima and saddles are r²SCAN+rVV10's. The slab is periodic in its plane, so two bonded atoms may be printed a cell apart.", "the path's start": "Al44 0.67 7.32 14.67; Al45 0.57 3.84 14.89; F100 -1.22 4.10 14.49; F169 0.75 3.44 13.07; F170 0.24 2.03 15.13; F174 2.33 3.50 15.02; F175 0.92 5.57 14.42; F181 3.72 0.87 16.50; F183 0.35 4.18 16.51; Al193 4.55 2.06 17.53; F194 3.63 2.34 18.84; F195 6.08 1.48 17.59; F196 4.43 3.41 16.43; Si197 0.17 6.16 18.72; Cl198 -1.69 5.65 18.18; Cl199 1.28 4.63 19.40; Cl200 1.25 7.06 17.16; Cl201 0.07 7.61 20.11", "saddle 1": "Al44 0.66 7.31 14.67; Al45 0.55 3.86 14.82; F100 -1.22 4.15 14.51; F169 0.73 3.43 13.03; F170 0.19 2.09 15.10; F174 2.29 3.50 14.95; F175 0.91 5.57 14.34; F181 3.94 0.74 16.55; F183 0.43 4.30 16.49; Al193 3.45 2.14 17.52; F194 1.82 2.01 17.29; F195 4.14 2.14 18.99; F196 4.17 3.37 16.50; Si197 -0.20 5.46 18.12; Cl198 -2.00 4.59 17.61; Cl199 1.05 4.32 19.22; Cl200 1.03 6.90 17.05; Cl201 -0.91 6.85 19.45", "saddle 2": "Al44 0.63 7.39 14.60; Al45 0.50 3.90 14.71; F100 -1.25 4.22 14.68; F169 0.66 3.50 13.00; F170 0.15 2.23 15.10; F174 2.19 3.54 14.92; F175 0.87 5.62 14.38; F181 3.74 0.61 16.36; F183 0.49 4.61 16.56; Al193 2.86 1.69 17.44; F194 1.31 0.49 16.41; F195 3.73 1.30 18.78; F196 3.77 3.06 16.55; Si197 0.96 5.41 17.93; Cl198 -0.48 5.29 19.29; Cl199 1.08 2.56 18.31; Cl200 0.86 7.34 17.16; Cl201 2.86 5.28 18.49", "the path's end": "Al44 0.63 7.37 14.56; Al45 0.57 3.79 14.81; F100 -1.21 4.16 14.66; F169 0.77 3.59 13.05; F170 0.19 2.13 15.03; F174 2.30 3.54 15.10; F175 0.88 5.59 14.74; F181 3.73 0.90 16.45; F183 0.32 3.98 16.72; Al193 4.62 2.03 17.48; F194 0.96 0.13 16.40; F195 6.15 1.44 17.48; F196 4.46 3.41 16.41; Si197 0.25 4.82 18.15; Cl198 0.28 3.44 19.57; Cl199 3.62 2.44 19.25; Cl200 -1.47 5.82 18.05; Cl201 1.85 6.02 18.04"}, "notes_on_the_results": {"doubts": ["The path's start lies 0.51 eV above the adsorbed complex. No path up to it was converged, so a higher saddle may lie there.", "Intermediate 2 lies 0.47 eV above intermediate 1. No path up to it was converged, so a higher saddle may lie there.", "In the adsorbed complex, from which the barrier counts, the gas is bonded to Al17 and not to the reacting site. It binds there by 0.71 eV in r²SCAN+rVV10, so much of that value may be its release, and not the reaction's own barrier.", "This path leaves the surface 0.95 eV above its lowest form, so its reaction energy, and any rise to its products, overstate what the exchange has to cost."]}, "run_times": ["search for a molecule's low forms with the learned potential OrbMol-v2, 2 runs (5 atoms): 13 to 18 s each on 8 vCPUs (AMD EPYC).", "search for the step's paths with the learned potential PET-MAD and D3(BJ) (201 atoms): 15,354 s on 16 vCPUs (AMD EPYC).", "r²SCAN+rVV10 relaxation, with the learned potential PET-MAD choosing the steps, 12 runs (196 to 201 atoms): 65 to 286 s each on 16 vCPUs (AMD EPYC).", "r²SCAN+rVV10 single point, with a search for lower electronic states, 18 runs (196 to 201 atoms): 89 to 337 s each on 16 vCPUs (AMD EPYC, Intel Xeon).", "r²SCAN+rVV10 relaxation of a molecule in the DFT code, with the learned potential PET-MAD choosing the steps, 3 runs (5 atoms): 16 to 30 s each on 8 vCPUs (AMD EPYC).", "r²SCAN+rVV10 single point of a molecule in the DFT code, with a search for lower electronic states, 5 runs (5 atoms): 22 to 35 s each on 8 vCPUs (AMD EPYC).", "r²SCAN+rVV10 search for saddles and their ends in the DFT code, with the learned potential PET-MAD choosing the steps, 2 runs (201 atoms): 1,362 to 12,316 s each on 16 vCPUs (AMD EPYC).", "rev-vdW-DF2 single point of a molecule in the DFT code, with a search for lower electronic states, 4 runs (5 atoms): 15 to 26 s each on 8 vCPUs (AMD EPYC).", "RPBE single point of a molecule in the DFT code, with a search for lower electronic states, 4 runs (5 atoms): 8 to 12 s each on 8 vCPUs (AMD EPYC).", "HSE06-D3(BJ) single point of a molecule in the DFT code, with a search for lower electronic states, 4 runs (5 atoms): 16 to 29 s each on 8 vCPUs (AMD EPYC).", "ωB97M-V single point of a molecule in the DFT code, with a search for lower electronic states, 4 runs (5 atoms): 55 to 99 s each on 8 vCPUs (AMD EPYC).", "rev-vdW-DF2 single point, with a search for lower electronic states, 3 runs (196 atoms): 75 to 115 s each on 16 vCPUs (AMD EPYC).", "RPBE single point, with a search for lower electronic states, 3 runs (196 atoms): 58 to 93 s each on 16 vCPUs (AMD EPYC, Intel Xeon).", "HSE06-D3(BJ) single point, with a search for lower electronic states, 3 runs (196 atoms): 17 to 22 s each on one H200.", "ωB97M-V single point, with a search for lower electronic states, 3 runs (196 atoms): 41 to 52 s each on one H200.", "rev-vdW-DF2 single points on 5 structures in the DFT code, with a search for lower electronic states (201 atoms): 1,081 s on 16 vCPUs (Intel Xeon).", "RPBE single points on 5 structures in the DFT code, with a search for lower electronic states (201 atoms): 214 s on 16 vCPUs (AMD EPYC).", "HSE06-D3(BJ) single points on 5 structures in the DFT code, with a search for lower electronic states (201 atoms): 4,709 s on 16 vCPUs (Intel Xeon 6975P-C).", "ωB97M-V single points on 5 structures in the DFT code, with a search for lower electronic states (201 atoms): 15,461 s on 16 vCPUs (Intel Xeon).", "r²SCAN+rVV10 force constants by finite differences in the DFT code, 6 runs (196 to 201 atoms): 1,345 to 2,876 s each on 16 vCPUs (AMD EPYC, Intel Xeon).", "r²SCAN+rVV10 force constants by finite differences in the DFT code, 2 runs (5 atoms): 74 to 85 s each on 8 vCPUs (AMD EPYC).", "search for bound states with the learned potential PET-MAD and D3(BJ) (201 atoms): 892 s on 16 vCPUs (AMD EPYC).", "search for low forms with the learned potential PET-MAD and D3(BJ) (196 atoms): 1,807 s on 16 vCPUs (Intel Xeon).", "r²SCAN+rVV10 relaxation of a molecule in the DFT code, with the learned potential OrbMol-v2 choosing the steps, 2 runs (5 atoms): 16 to 17 s each on 16 vCPUs (AMD EPYC)."]}